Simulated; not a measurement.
{"title": "Ligand's removal by a hydrogen atom, on α-cristobalite SiO₂(101) with 4.9 single silanols per nm²: first SiH₂I₂ binds at O–H and loses I as HI; and in this step an H atom takes the grafted group's I, as HI", "sort": "ligand's removal by a hydrogen atom", "process": "Steps of this sort occur in a plasma's half-cycle of atomic layer deposition. These molecules and this surface are one of many combinations that were calculated for comparison, and need not be a working process.", "equation": "O–SiH₂I* + H → O–SiH₂* + HI", "notation": "A star marks what is bound to the surface. The atoms before a grafted atom count the surface's hydrogens that its ligands have taken, and it may be bonded to more.", "surface": "α-cristobalite SiO₂(101) with 4.9 single silanols per nm², carrying the product of O–H* + SiH₂I₂ → O–SiH₂I* + HI. Its Si atom is bonded to one O of the face's own", "molecules": ["SiH₂I₂, diiodosilane", "H, hydrogen atom", "HI, hydrogen iodide"], "series": [{"series": "on several surfaces: first SiH₂I₂ binds at X–H and loses I as HI; and in this step an H atom takes the grafted group's I, as HI", "what_changes": "the surface", "here": "α-cristobalite SiO₂(101) with 4.9 single silanols per nm²"}, {"series": "on α-cristobalite SiO₂(101) with 4.9 single silanols per nm²: first SiH₂L₂ binds at O–H and loses L as HL; and in this step an H atom takes the grafted group's L, as HL", "what_changes": "the ligand L", "here": "I"}, {"series": "on α-cristobalite SiO₂(101) with 4.9 single silanols per nm²: first a precursor of Si binds at O–H and loses I as HI; and in this step an H atom takes the grafted group's I, as HI", "what_changes": "the rest of the precursor", "here": "SiH₂I₂"}], "method": {"slab": "The slab was cut from the bulk crystal, with two sheets of tetrahedra. Its lowest layers are held at the bulk's places, and their cut bonds are capped with H. Its top was annealed with the learned potential PET-MAD-S 1.6, and r²SCAN+rVV10 then chose among several forms. The cell has r²SCAN+rVV10's own lattice constants. For this record DFT relaxed all but the 40 held atoms of the slab's 115 (Si₃₃H₁₇O₆₄I), in a periodic cell of 12.86 by 12.86 Å at 99° (1.63 nm²) that is 25 Å high. Any DFT that went into making the slab beforehand, as for its lattice constants, was done in our DFT code, another plane-wave PAW code.", "dft": "Plane-wave PAW DFT in VASP 6.6.1, with a cutoff of 500 eV, the Γ point alone, Gaussian smearing of 0.01 eV and a dipole correction. Each gas is one molecule in a box, at the same cutoff. The PAW datasets are VASP's H_GW, I, O_GW_new and Si, whose projectors are applied in real space on slabs. Structures were converged on r²SCAN+rVV10's own forces, to 0.03 eV/Å unless a doubt says otherwise, by our optimiser, in which a learned potential only chooses the next point. Each energy is then a single point from a fresh start, with its total moment held at a whole number. Where a closed shell on a slab had orbitals that polarise easily, or a narrow gap, a start with opposed moments was tried too, and a triplet if that won, if the gap was narrow or, in r²SCAN+rVV10, if one atom had filled and empty levels close together. A molecule with a small gap was tried at other total moments. Other methods began from r²SCAN+rVV10's moments, and on a slab kept an open shell's total. The lowest state is given, and that search can miss a lower one. The values in HSE06-D3(BJ), rev-vdW-DF2 and RPBE are such single points on r²SCAN+rVV10's structures, and not those methods' own minima or saddles. RPBE has no dispersion term, so can put a state that dispersion binds, as it does a large adsorbed molecule, far too high. Short launches in RPBE start each run, seed its spins, and print the charges of r²SCAN+rVV10's orbitals, which they then hold still. Their energies and forces, of which VASP can warn, aren't used.", "search": "The radical was set down by rule at the most open site, and the path was sought in DFT from there, with no wider search. Another path, or another reaction altogether, may exist.", "clusters": "A value “on a cluster” is the slab's in HSE06-D3(BJ), plus the named method's less HSE06-D3(BJ)'s on H4IOSi, which is cut from each structure around the reacting atoms, with H on its 1 cut bonds. A gas is its own cluster. Those runs are PySCF's, all-electron and scalar-relativistic (X2C), with density fitting and no counterpoise correction. The functionals are in x2c-TZVPPall with added diffuse functions, and the VV10 and rVV10 terms are evaluated on densities that were converged without them. CCSD(T) is on restricted Hartree–Fock orbitals in x2c-TZVPPall, with a frozen core, and without the empty natural orbitals that MP2 and HSE06 hardly fill. MP2 adds those orbitals and the step to x2c-QZVPPall with diffuse functions, without extrapolating. Whatever the cluster leaves out, such as most of a molecule's binding by dispersion, stays the hybrid's. As a test of the cut, the change from r²SCAN+rVV10 to HSE06-D3(BJ) in the reaction energy differs by 0.03 eV between cluster and slab, or 9% of that value. In six other cases, ωB97M-V's values on a cluster lay a mean 0.07 eV (6%) from its values on the whole slab in our DFT code, mostly binding more, and 0.19 eV (25%) for one adsorption.", "zero_point_terms": "They are harmonic, from the vibrations of 6 atoms at and around the reacting bonds, with all the others held. Each is for r²SCAN+rVV10's own states, and needn't suit a method whose value is between others. DFT's are from central differences of 0.03 Å, which soften the turning of an X–H, so that a free H₂'s or HF's reads up to about 200i cm⁻¹. "}, "known_errors": ["This sort of step hasn't been checked against measurements. Where 17 of our saddles' energies from the gas were set against experiments, mostly for small molecules on silicon and metals, r²SCAN+rVV10 was off by 0.38 eV on average (70% of their mean size), and too low in 16. On the same structures the error was 0.30 eV (55%) in rev-vdW-DF2, 0.28 eV (51%) in RPBE. These checks, and any counts of repeated searches, are from calculations in our DFT code, another code. On our DFT code's structures for 81 cases, VASP's barriers and energies differed from that code's by a mean 0.016 eV in r²SCAN+rVV10 (1.4% of their mean size), by 0.009 eV or less in HSE06-D3(BJ) and RPBE (under 1%), and by 0.031 eV in rev-vdW-DF2 (3%). In the 38 quickest of 64 cases that were repeated whole, r²SCAN+rVV10's values differed by a median 0.013 eV (1%). But three of those searches ended with another path or site, and had values up to fourfold, or 1.5 eV, apart.", "In our DFT code, a finer k-mesh moved barriers and reaction energies by under 0.01 eV on average (under 1%), and by 0.17 eV at most.", "Energies are electronic ones, extrapolated to no smearing, with no zero-point, thermal or entropy terms and no spin–orbit coupling. They hold for this slab and coverage, and the slab's size wasn't varied for this case."], "reacting_bonds": {"site_and_mechanism": "at the ligand's I", "bonds_to_form": ["H116–I115"], "bonds_to_break": ["Si112–I115"]}, "outcome": "No saddle was found. The atoms were dragged into the product's bonding, and fell out of it when they were let go. So as far as it was followed, the step needs only the rise to the products apart. The rest of the way to the gas wasn't calculated.", "values": [{"quantity": "rise with no saddle", "definition": "The energy of the products apart less that of the path's start. r²SCAN+rVV10 found no saddle on the way. The other methods didn't test for one.", "eV": {"r²SCAN+rVV10": 0.41, "CCSD(T) on a cluster": 0.34, "HSE06-D3(BJ)": 0.43, "rev-vdW-DF2": 0.27, "RPBE": -0.05, "ωB97M-V on a cluster": 0.36}, "agreement": "The slab's 3 methods with dispersion span 0.16 eV, or 39% of r²SCAN+rVV10's value. RPBE, without dispersion, has the opposite sign to r²SCAN+rVV10.", "zero_point_term_to_add_eV": {"r²SCAN+rVV10": 0.05}}, {"quantity": "largest rise", "definition": "Each method's own largest rise from one state to a later one, between the reactants and the products, among the states that it calculated. In r²SCAN+rVV10 it's from the path's start to the products apart.", "eV": {"r²SCAN+rVV10": 0.41, "CCSD(T) on a cluster": 0.41, "HSE06-D3(BJ)": 0.46, "rev-vdW-DF2": 0.27, "RPBE": 0.08, "ωB97M-V on a cluster": 0.48}, "agreement": "The slab's 3 methods with dispersion span 0.19 eV, or 46% of r²SCAN+rVV10's value.", "zero_point_term_to_add_eV": {"r²SCAN+rVV10": 0.05}}, {"quantity": "adsorption energy", "definition": "The energy of the path's start less that of the reactants apart. It's negative where the gas binds, before it reacts. That state is only where the aimed path led, and no other place was searched.", "eV": {"r²SCAN+rVV10": -0.06, "CCSD(T) on a cluster": 0.08, "HSE06-D3(BJ)": 0.03, "rev-vdW-DF2": -0.06, "RPBE": 0.08, "ωB97M-V on a cluster": 0.12}, "agreement": "The slab's 3 methods with dispersion lie on both sides of zero, and span 0.09 eV. RPBE, without dispersion, has the opposite sign to r²SCAN+rVV10. CCSD(T) on a cluster has the opposite sign to r²SCAN+rVV10. ωB97M-V on a cluster has the opposite sign to r²SCAN+rVV10.", "zero_point_term_to_add_eV": {"r²SCAN+rVV10": 0.02}}, {"quantity": "reaction energy", "definition": "The energy of the products apart less that of the reactants apart. It's negative where the step releases energy. The surface after was relaxed from this path's end, and may not be in its lowest form.", "eV": {"r²SCAN+rVV10": 0.35, "CCSD(T) on a cluster": 0.41, "HSE06-D3(BJ)": 0.46, "rev-vdW-DF2": 0.21, "RPBE": 0.03, "ωB97M-V on a cluster": 0.48}, "agreement": "The slab's 3 methods with dispersion agree on the sign, and span 0.25 eV, or 71% of r²SCAN+rVV10's value.", "zero_point_term_to_add_eV": {"r²SCAN+rVV10": 0.07}}], "notes": ["A separate search over sites and conformers found no product of this equation alone that lies more than 0.05 eV below this path's.", "HSE06-D3(BJ)'s exact exchange is on VASP's coarser grid (PRECFOCK = Fast). "], "states": {"about": "All of these are r²SCAN+rVV10's, unless a key names another method. An atom's number is its place in the cell, and a bonded neighbour is any atom within about 1.3 times the sum of the covalent radii, which at a saddle can be a mere contact. Energies count from the surface before the step, with any arriving gas far away. Stiff vibrations are the harmonic ones above 1300 cm⁻¹, of the atoms around the reacting bonds alone. An atom's moment is that within its Voronoi cell. A slab's gap and edges are those of the whole thin slab at its k-points, surface states and underside included, so they aren't the material's own. Where a molecule has no bound empty level, its LUMO is a state of its box. The dipole is the whole cell's, and is positive where its positive end is on top. Bader's charges are from VASP's smooth valence density, in basins that critic2 found, and in tests lay up to 0.23 e from those of our DFT code (about 6% of Si's, and 10% of H's). ", "in_order": [{"state": "the surface before the step", "is": "a minimum", "lengths_Å": {"Si112–I115": 2.47}, "stiff_vibrations_per_cm": [2262, 2278], "bonded_neighbours_Å": {"Si112": "H113 1.47, H114 1.47, O105 1.61, I115 2.47", "I115": "Si112 2.47"}, "bader_charges_e": {"Si112": 2.68, "I115": -0.59}, "gap_eV": {"r²SCAN+rVV10": 5.65, "HSE06-D3(BJ)": 6.28}, "band_edges_from_the_vacuum_eV": {"r²SCAN+rVV10": {"highest_filled": -7.12, "lowest_empty": -1.46}, "HSE06-D3(BJ)": {"highest_filled": -7.59, "lowest_empty": -1.31}}, "dipole_e_Å": 0.01}, {"state": "the arriving gas", "is": "an atom of H", "bonded_neighbours_Å": {"H116": "none"}, "bader_charges_e": {"H116": 0.0}, "moments_muB": {"molecule": 1.0, "H116": 1.0}}, {"state": "the path's start", "is": "a minimum", "energy_eV": -0.06, "lengths_Å": {"H116–I115": 2.51, "Si112–I115": 2.49}, "stiff_vibrations_per_cm": [2257, 2278], "bonded_neighbours_Å": {"Si112": "H113 1.47, H114 1.47, O105 1.61, I115 2.49", "I115": "Si112 2.49", "H116": "none"}, "bader_charges_e": {"Si112": 2.65, "I115": -0.54, "H116": -0.03}, "moments_muB": {"cell": 1.0, "H116": 0.86}, "gap_eV": {"r²SCAN+rVV10": 3.56, "HSE06-D3(BJ)": 4.5}, "dipole_e_Å": -0.02}, {"state": "the path's end", "is": "no minimum, but the point to which the atoms were dragged", "energy_eV": 0.23, "lengths_Å": {"H116–I115": 1.62, "Si112–I115": 4.04}}, {"state": "the surface after the step", "is": "a minimum", "stiff_vibrations_per_cm": [2146, 2201], "bonded_neighbours_Å": {"Si112": "H114 1.48, H113 1.49, O105 1.63"}, "bader_charges_e": {"Si112": 2.09}, "moments_muB": {"cell": 1.0, "Si112": 0.69}, "gap_eV": {"r²SCAN+rVV10": 2.53, "HSE06-D3(BJ)": 3.08}, "band_edges_from_the_vacuum_eV": {"r²SCAN+rVV10": {"highest_filled": -5.4, "lowest_empty": -2.87}, "HSE06-D3(BJ)": {"highest_filled": -5.81, "lowest_empty": -2.74}}, "dipole_e_Å": 0.02}, {"state": "the leaving gas", "is": "a molecule of HI", "lengths_Å": {"H116–I115": 1.61}, "stiff_vibrations_per_cm": [2344], "bonded_neighbours_Å": {"I115": "H116 1.61", "H116": "I115 1.61"}, "bader_charges_e": {"I115": 0.04, "H116": -0.04}, "homo_lumo_gap_eV": {"r²SCAN+rVV10": 5.61, "HSE06-D3(BJ)": 6.2}}]}, "structures": {"about": "Positions in Å of the reacting groups and the atoms that hold them, with the vacuum along +z. The slab is periodic in its plane, so two bonded atoms may be printed a cell apart. The minima and saddles are r²SCAN+rVV10's.", "the path's start": "O105 4.96 11.57 14.19; Si112 4.24 11.00 15.51; H113 3.23 9.98 15.21; H114 5.26 10.52 16.46; I115 3.05 12.87 16.64; H116 1.24 14.43 17.40", "the surface after the step": "O105 4.94 11.61 14.22; Si112 4.22 11.10 15.59; H113 3.28 9.97 15.31; H114 5.27 10.66 16.54"}, "run_times": ["search for the lowest product with the learned potential PET-MAD and D3(BJ), 2 runs (116 to 117 atoms): 274 to 468 s each on 16 vCPUs (AMD EPYC).", "first guesses at the step's saddles with the learned potential PET-MAD and D3(BJ) (117 atoms): 406 s on 16 vCPUs (AMD EPYC).", "relaxations with a learned potential, and not DFT (115 atoms): 37 s on one shared H100.", "checks of the proposed structures with the learned potential PET-MAD and D3(BJ) (117 atoms): 46 s on 8 vCPUs (AMD EPYC).", "single points of a molecule or a capped cluster in HSE06-D3(BJ), ωB97M-V, r²SCAN+rVV10, in a triple-zeta basis, in PySCF, 5 runs (1 to 7 atoms): 4 to 78 s each on 8 vCPUs (AMD EPYC, Intel Xeon).", "CCSD(T) of a molecule or a capped cluster in a triple-zeta basis, with MP2 in a quadruple-zeta one, in PySCF, 4 runs (1 to 6 atoms): 3 to 38 s each on 8 vCPUs (AMD EPYC, Intel Xeon).", "CCSD(T) of a molecule or a capped cluster in a triple-zeta basis, with MP2 in a quadruple-zeta one, in PySCF (7 atoms): 100 s on 16 vCPUs (AMD EPYC)."]}